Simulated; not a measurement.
{"formula": "Mg2Ni3Si", "space_group": "R-3m", "property": "barrier to an atom's migration", "of": {"atom": "Ni", "mechanism": "vacancy", "path": "the easiest"}, "method": {"name": "r²SCAN in a supercell, on paths from nudged elastic bands in the learned potential PET-MAD", "program": "The DFT code, with UPET 0.3.1 and ASE 3.30 for the paths", "known_error": ""}, "notes": ["The barrier is the least energy, above the lowest form of one isolated vacancy, at which the hops that were found join into an endless path. The energy to make the vacancy, its binding to other defects, and zero-point motion are left out.", "The supercell has 48 atoms and repeats every 9.3 Å, with the crystal's lattice held. The vacancy is neutral, since the crystal is a metal.", "The potential's own figures, the neighbours at the saddle and the size corrections come from structures that the learned potential PET-MAD relaxed and DFT didn't. The potential was trained on r²SCAN.", "For the vacancy and the saddle, DFT's energy is that of a structure which the potential relaxed and DFT didn't, since DFT's forces on it were already small. Only hops between Ni's own sites were tried, though in an alloy a path through another element's may be lower.", "Each energy has its own size correction, for the strain between the defect and its periodic copies, which the potential finds in a cell of 288 atoms.", "The search follows a limited number of forms and hops, and can miss a lower path.", "Fixed settings of the search for hops, unless a run says otherwise: BFGS relaxes the defect's forms to 0.015 eV/Å or for 150 steps, whichever comes first. Each hop is first relaxed halfway along, in up to 5 of the roomiest ways past the atoms in between. Only hops that may bear on a barrier, and a few more, get a band, by one of those ways. Another way gets one only if its middle lies below that band's top, so a lower way can be missed. A band starts with 5 to 9 images between its ends, and has springs of 1 eV/Å² and the improved tangent. FIRE moves it to 0.3 eV/Å or for 25 steps, and then, with its top image climbing and looser limits for the others, to 0.04 eV/Å or for 80 steps. A band that passes a resting place is split there. A top image that hasn't settled is then moved on its own, by BFGS. A hop is given up if its ends relax to other places, if over 0.12 eV/Å is left on its top image, or if an atom jumps over 2.2 Å between images. In a larger cell BFGS relaxes each form and saddle to 0.01 eV/Å or for 110 steps, with a saddle kept from moving along its unstable mode, or along its band if none is found. It counts as lost there if its fastest atom's distance to one of its 4 nearest neighbours changes by over 0.3 Å. Any band still running 120 minutes into the search is stopped, and so is any relaxation at 180 minutes.", "Fixed settings of the denser bands in PET-MAD: up to 12 hops that still have no saddle, and may decide the easiest path or the barrier that was asked for, get such bands from two starts, and keep the lower. Those have 7 to 35 images between their ends, whatever number the run has set, and springs of 5 eV/Å². FIRE moves them whole for up to 250 steps, and only then do their top images climb, by BFGS. They are given up 220 minutes into the search, and in this potential the search's other two limits on time are 180 minutes longer than usual.", "Fixed settings of DFT's correction of a hop: it takes up to 10 quasi-Newton steps, which start from the potential's force constants and move no atom over 0.2 Å. They end once the next is predicted to change the energy by under 0.02 eV, or 0.06 after the last that is allowed, and that change is added. A saddle whose first forces reach 0.15 eV/Å (rms) is also tested by a step off it, if any step is left."], "structure": {"cell": {"a": 4.949, "c": 10.97}, "sites": [["Mg", "6c", 0, 0, 0.3746], ["Ni", "9d", 0.5, 0, 0.5], ["Si", "3a", 0, 0, 0]], "relaxed_in": "r²SCAN", "starting_structure": "a calculated one from the Materials Project"}, "values": {"barrier_eV": 1.44, "path_crosses_the_crystal": "in the ab plane", "hops_calculated_in_DFT": [{"between": "two Ni sites", "length_Å": 2.47, "direction": "along a", "saddle_above_the_lowest_form_eV": 1.44}], "neighbours_of_the_moving_atom": {"at_the_limiting_saddle": "1 Si at 2.22 Å, 1 Ni at 2.44 Å and 3 Mg at 2.50 to 2.55 Å", "nearest_other_atom_there": "Si at 2.98 Å", "nearest_Si_there_had_they_not_moved": "2.08 Å", "nearest_Si_when_it_is_on_its_lattice_site": "2 at 2.32 Å"}, "size_correction_in_the_barrier_eV": 0.03, "by_the_learned_potential_alone": {"barrier_eV": 1.36, "energies_along_the_limiting_hop_without_size_correction_eV": [0.0, 0.31, 0.95, 1.33, 0.97, 0.31, 0.0], "limiting_hop_bows_by_Å": 0.3}}, "ground_state": {"method": "r²SCAN", "program": "dft", "energy_above_hull_meV_per_atom": 0, "magnetic_order": "none"}, "notes_on_the_results": {"notes": ["On the potential's vacancy and saddle, r²SCAN found forces of 0.05 eV/Å (rms), for which the change from relaxing, under 0.02 eV, was only estimated.", "Of 6 candidate hops, the potential has a finished band for 5. The search dropped 1 of the 6 beforehand, for lying over about 5 eV halfway or for sliding to another resting place. With no correction for the cell's size, it has the limiting hop's top at 1.33 eV. The lowest hops that this calculation left to the potential are one of 3.93 Å along ⟨1 −1 2⟩, with its top at 3.85 eV; one of 4.64 Å along ⟨−1 1 1⟩, at 4.16 eV by a path that bows 2.5 Å; another of 4.64 Å along ⟨−1 1 1⟩, at 4.47 eV by a path that bows 2.4 Å.", "No barrier is given for all three directions, since the lowest path that was found between Ni's own sites needs a hop of 3.93 Å, while Si's lie 2.32 Å from them, so that a cycle of jumps through those, which isn't tried, may be lower.", "In the supercell the potential has 1.33 eV for the saddle that limits its own easiest path, and on the same structures, with no atom moved, a second potential, PET-OMat, has 1.24 eV."]}, "run_times": {"this_property": ["The learned potential PET-MAD, relaxations and nudged elastic bands for a vacancy's hops, then single points of the smaller cell in PET-OMat (47 atoms, at least 5 paths, minima and saddles relaxed again with 287 atoms): 27 min on 16 vCPUs (AMD EPYC).", "The learned potential PET-MAD, finite-difference Hessian to precondition DFT's steps, 2 runs (47 atoms): 36 to 37 s each on 4 vCPUs (AMD EPYC).", "r²SCAN single point, 2 runs (47 atoms, 108 k-points): 47 to 85 s each on 16 vCPUs (AMD EPYC).", "Together these used 7.8 vCPU-hours."]}}